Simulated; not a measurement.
{"what": "The least recoil energy that knocks SiCl₂ off a surface, as in sputtering and in the ion step of plasma atomic layer etching", "surface": "α-quartz SiO₂(0001) with 9.7 geminal silanols per nm², then modified (OH replaced by Cl: 9 in the cell, or 6.3 per nm²)", "kick": "It's given to the group SiCl₂, led by its Si, along the outward normal. All its atoms get the same velocity, whereas a real collision usually hits one. Of a recoil of the Si alone, only 28% would be the motion of the group as a whole, so its threshold could be quite different.", "series": "Other records change the material, its ending, the modifier, its coverage, the kicked atoms or the angle.", "method": "Born–Oppenheimer molecular dynamics in plane-wave PAW DFT, with r²SCAN in VASP, a cutoff of 400 eV and no dipole correction. It has Γ alone, Gaussian smearing of 0.08 eV, whose free energy it follows, and the PAW files Cl, H, O and Si.", "search": "The kicked atoms are given one common velocity, and the rest start still, at 0 K. Velocity Verlet moves them on VASP's forces, with no thermostat and a time step that keeps each move under about 0.1 Å. As bonds stretch, the electrons are solved again from spin-polarised starts, and a lower state is taken. A trial near the threshold then goes back to about where that state became the lower. The energy that it still gains is added to the outward motion of the kicked atoms and their ligands. A trial ends once the leading atom has turned back, or has come clear, with whatever it carries, by 2.5 Å more than the covalent radii's sum and at least 4 Å, or by 0.8 Å less once it's over the whole slab and pulled by under 0.2 eV/Å. One that does neither in 1.6 ps or 700 steps, or that nears the slab's next image, counts as not leaving. One that is clear counts as leaving if it has energy to spare. That is its kinetic energy along the normal, less the binding that remains and the numerical drift of the total energy, of which a hot molecule, or one with atoms that weren't kicked, is charged only its rise's share. The binding comes from the slab and the fragment calculated apart, each neutral and as it stands. Kicks are tried until one that takes it off and one that doesn't lie within 6%. That assumes that a stronger kick never does less, which can fail where the atom runs into others or can take them with it. Where that seemed likely, a weaker kick was tried too.", "limits": "This is one site and one direction, and counts only the first flight. What leaves is taken to be neutral, and the electrons stay in their lowest state that was found. Their total spin is free to change, which a real flight may be too quick for, and would then cost more. There are no vibrations, which would spread the threshold, and no spin–orbit coupling, which would lower it for a heavy open-shell atom. It isn't the ion energy at which sputtering begins, since an ion passes on only part of its energy, and that has to be turned outwards.", "check_against_measurements": "Three thresholds in r²SCAN were checked against electron-beam damage. A threshold's largest part is the energy to free an atom, which was checked by 24 elements' cohesive energies, without zero-point or spin–orbit terms. In r²SCAN those are a mean of 0.36 eV (6%) off, and the differences between elements 0.51 eV (25%), of which 94% have the right sign. The three thresholds meet the marks that were set beforehand, and those differences miss theirs, of 20%. Neither check has a surface of this sort, so it's unchecked.", "slab": "Cl₉H₁₉O₇₅Si₃₅, over 144 Å². The slab was cut from the bulk crystal, with five planes of Si. Its lowest layers are held at the bulk's places, and their cut bonds are capped with OH. Its top was annealed with the learned potential PET-MAD-S 1.6, and r²SCAN+rVV10 then chose among several forms. The modified layer is the lowest, in r²SCAN+rVV10 in our DFT code, of those that learned potentials proposed after 8,520 trial structures. A plasma leaves a layer that is less ordered, and often thicker. Its lattice is r²SCAN+rVV10's, from our DFT code. Its free atoms were relaxed in r²SCAN in VASP, to a largest force of 0.03 eV/Å.", "threshold_in_r²SCAN": {"eV": 27.2, "between_eV": [26.59, 27.9], "found": "as the middle of those two kicks, to within 2.4%", "the_Si_leaves_just_above_it_as": "SiO(ClH), so stretched that it may come apart"}, "doubts": ["Some of these results are doubtful; see the notes after them."], "the_kicked_atoms": {"about": "In r²SCAN, before the kick. Bonds are judged by distance, up to 1.25 times the covalent radii's sum, but none is counted between a compound's cations, and only one for an H on a non-metal. Bader's charges scatter by about 0.1 e between like atoms.", "kicked_mass_Da": 99.0, "depth_of_the_Si_under_the_highest_atom_Å": 3.86, "bonds_to_the_rest_Å": {"Si–O": [1.61, 1.61]}, "bonds_within_the_group_Å": {"Si–Cl": [2.01, 2.02]}, "Bader_charges_e": {"the_kicked_Si": 3.09, "the_whole_group": 1.61, "mean_of_the_atoms_that_hold_it": {"O": -1.62}}, "the_slab's_gap_on_these_k_points_eV": 6.02}, "frozen_removal_energy": {"about": "The energy to take the kicked atoms far away with every atom frozen, theirs and the slab's, as single points on the r²SCAN structure. The slab and the free atoms are each neutral, and each the lowest that a few starting spins led to. The other methods start from r²SCAN's electronic states, and only rVV10 has long-range dispersion. Nothing relaxes, so it's more than a desorption energy.", "eV": {"r²SCAN": 10.25, "r²SCAN+rVV10": 10.65, "PBEsol": 10.18, "RPBE": 8.78, "HSE06": 9.93}, "the_methods": "agree that it costs energy", "spread_eV": 1.87, "spread_%_of_r²SCAN's": 18.3, "moments_in_r²SCAN_μB": {"free SiCl₂": 0, "the slab that is left": 2.0}}, "trials_in_r²SCAN": [{"kick_eV": 14.65, "outcome": "the Si turned back", "after_fs": 103, "steps_calculated": 69, "highest_rise_of_the_group's_centre_Å": 2.29, "gained_by_changes_of_spin_state_eV": 0.03, "drift_of_the_total_energy_%_of_the_kick": 1.5}, {"kick_eV": 18.31, "outcome": "the Si turned back", "kicked_atoms_that_tore_off_the_Si": ["Cl₂"], "others_that_flew_clear_and_were_taken_out": ["Cl₂, with 3.04 eV along the normal"], "after_fs": 100, "steps_calculated": 79, "highest_rise_of_the_group's_centre_Å": 2.97, "drift_of_the_total_energy_%_of_the_kick": 1.0}, {"kick_eV": 22.89, "outcome": "the Si turned back", "kicked_atoms_that_tore_off_the_Si": ["Cl₂"], "others_that_flew_clear_and_were_taken_out": ["Cl₂, with 5.68 eV along the normal"], "after_fs": 85, "steps_calculated": 70, "highest_rise_of_the_group's_centre_Å": 3.29, "gained_by_changes_of_spin_state_eV": 0.04, "drift_of_the_total_energy_%_of_the_kick": 0.8}, {"kick_eV": 24.15, "outcome": "the Si turned back", "kicked_atoms_that_tore_off_the_Si": ["Cl₂"], "others_that_flew_clear_and_were_taken_out": ["Cl₂, with 6.21 eV along the normal"], "after_fs": 90, "steps_calculated": 74, "highest_rise_of_the_group's_centre_Å": 3.59, "gained_by_changes_of_spin_state_eV": 0.1, "drift_of_the_total_energy_%_of_the_kick": 0.6}, {"kick_eV": 26.59, "outcome": "SiO comes clear, but would fall back", "kicked_atoms_that_tore_off_the_Si": ["Cl₂"], "others_that_flew_clear_and_were_taken_out": ["Cl₂, with 7.85 eV along the normal", "HCl, with 0.06 eV along the normal"], "after_fs": 422, "steps_calculated": 288, "highest_rise_of_the_group's_centre_Å": 4.13, "kinetic_energy_along_the_normal_eV": 0.05, "binding_that_remains_eV": 0.05, "spare_eV": -0.13, "gained_by_changes_of_spin_state_eV": 0.06, "drift_of_the_total_energy_%_of_the_kick": 2.9}, {"kick_eV": 27.9, "outcome": "SiO(ClH) leaves, and is so stretched that it may come apart", "kicked_atoms_that_tore_off_the_Si": ["Cl₂"], "others_that_flew_clear_and_were_taken_out": ["Cl₂, with 8.7 eV along the normal"], "after_fs": 197, "steps_calculated": 139, "highest_rise_of_the_group's_centre_Å": 4.42, "kinetic_energy_along_the_normal_eV": 0.36, "binding_that_remains_eV": 0.07, "spare_eV": 0.21, "gained_by_changes_of_spin_state_eV": 0.03, "drift_of_the_total_energy_%_of_the_kick": 0.8}, {"kick_eV": 29.27, "outcome": "SiO(ClH) leaves, and is so stretched that it may come apart", "kicked_atoms_that_tore_off_the_Si": ["Cl₂"], "others_that_flew_clear_and_were_taken_out": ["Cl₂, with 9.97 eV along the normal"], "after_fs": 217, "steps_calculated": 155, "highest_rise_of_the_group's_centre_Å": 4.47, "kinetic_energy_along_the_normal_eV": 0.47, "binding_that_remains_eV": 0.06, "spare_eV": 0.33, "gained_by_changes_of_spin_state_eV": 0.04, "drift_of_the_total_energy_%_of_the_kick": 0.9}, {"kick_eV": 35.48, "outcome": "SiCl₂ leaves", "after_fs": 71, "steps_calculated": 62, "highest_rise_of_the_group's_centre_Å": 4.7, "kinetic_energy_along_the_normal_eV": 18.97, "binding_that_remains_eV": 0.13, "spare_eV": 18.82, "gained_by_changes_of_spin_state_eV": 0.01, "drift_of_the_total_energy_%_of_the_kick": 0.1}], "the_slowest_flight_that_left": {"about": "In r²SCAN, after the kick of 27.9 eV. The rise, the kinetic energy and the pull are along the normal, for the centre of mass of the kicked atoms with any ligands that hung on them, less any that have broken away. Their moment is that within the PAW spheres, which hold only part of it.", "columns": ["fs", "rise_Å", "kinetic_energy_eV", "the_cell's_potential_energy_eV", "pull_back_eV_per_Å", "moment_μB"], "rows": [[7.34, 0.53, 25.18, 2.41, 8.04, 0.0], [14.81, 1.03, 20.86, 5.35, 8.81, 0.0], [22.57, 1.5, 16.8, 7.9, 8.51, 0.0], [32.3, 2.02, 12.51, 10.7, 7.93, 0.0], [44.27, 2.56, 9.46, 13.29, 1.82, 0.03], [54.77, 3.01, 9.38, 14.46, 1.11, 0.42], [66.77, 3.51, 7.89, 15.43, 4.15, 0.29], [80.27, 4.01, 7.08, 15.67, -4.72, 0.0]], "hardest_pull_eV_per_Å": 8.81, "at_a_rise_of_Å": 0.95, "as_SiO(ClH)_comes_clear": {"angle_from_the_normal_deg": 20, "kinetic_energy_of_its_sideways_motion_eV": 0.05, "kinetic_energy_of_its_rotation_and_vibration_eV": 0.43, "kinetic_energy_of_the_slab_eV": 4.49, "largest_move_of_an_atom_of_the_slab_Å": 1.56}}, "tests_of_the_method": {"The frozen removal energy in r²SCAN on a shifted 2×2 mesh": {"eV": 10.25, "difference_eV": 0.0, "difference_%": 0.0}, "The whole search in PBEsol, on the slab relaxed in it at the same lattice": {"eV": 24.44, "difference_eV": -2.81, "difference_%": -10.3, "between_eV": [23.78, 25.09], "what_leaves_instead": "SiO"}, "The whole search in RPBE, on the slab relaxed in it at the same lattice": {"eV": 21.48, "difference_eV": -5.77, "difference_%": -21.2, "between_eV": [20.9, 22.05], "what_leaves_instead": "SiO"}}, "structure": {"about": "In Å, with atoms counted from 0.", "cell": [[12.878, 0.0, 0.0], [-6.439, 11.153, 0.0], [0.0, 0.0, 26.1]], "symbols": ["Si", "Si", "Si", "Si", "Si", "Si", "Si", "O", "O", "O", "O", "O", "O", "O", "O", "O", "O", "O", "O", "O", "O", "Si", "Si", "Si", "Si", "Si", "Si", "Si", "O", "O", "O", "O", "O", "O", "O", "O", "O", "O", "O", "O", "O", "O", "H", "H", "H", "H", "H", "H", "H", "H", "H", "H", "H", "H", "H", "H", "O", "O", "O", "O", "O", "O", "O", "O", "O", "O", "O", "O", "O", "O", "Si", "Si", "Si", "Si", "Si", "Si", "Si", "O", "O", "O", "O", "O", "O", "O", "O", "O", "O", "O", "O", "O", "O", "Si", "Si", "Si", "Si", "Si", "Si", "Si", "O", "O", "O", "O", "O", "O", "O", "O", "O", "O", "O", "O", "O", "O", "Si", "Si", "Si", "Si", "Si", "Si", "Si", "O", "O", "O", "O", "Cl", "Cl", "O", "Cl", "H", "Cl", "Cl", "H", "Cl", "H", "H", "Cl", "Cl", "Cl", "H"], "positions": [[-0.493, 2.562, 3.098], [-1.413, 7.342, 3.098], [4.106, 0.968, 3.098], [3.186, 5.748, 3.098], [2.267, 10.528, 3.098], [7.786, 4.155, 3.098], [6.866, 8.935, 3.098], [0.478, 3.7, 3.697], [-0.442, 8.48, 3.697], [5.077, 2.107, 3.697], [4.157, 6.887, 3.697], [9.677, 0.514, 3.697], [8.757, 5.293, 3.697], [-5.042, 10.073, 3.697], [-2.709, 11.097, 4.291], [2.81, 4.724, 4.291], [1.891, 9.504, 4.291], [7.41, 3.131, 4.291], [6.49, 7.911, 4.291], [-0.869, 1.538, 4.291], [-1.789, 6.317, 4.291], [-3.974, 10.299, 4.89], [1.545, 3.926, 4.89], [0.625, 8.706, 4.89], [6.144, 2.333, 4.89], [5.224, 7.113, 4.89], [10.744, 0.739, 4.89], [-3.054, 5.519, 4.89], [0.299, 1.628, 2.0], [-0.621, 6.408, 2.0], [4.898, 0.035, 2.0], [3.978, 4.815, 2.0], [3.058, 9.595, 2.0], [8.578, 3.222, 2.0], [7.658, 8.001, 2.0], [-1.658, 3.46, 2.441], [-2.578, 8.24, 2.441], [2.942, 1.867, 2.441], [2.022, 6.647, 2.441], [7.541, 0.274, 2.441], [6.621, 5.054, 2.441], [5.701, 9.833, 2.441], [0.004, 0.703, 2.009], [-0.916, 5.483, 2.009], [-1.836, 10.263, 2.009], [3.683, 3.89, 2.009], [2.764, 8.669, 2.009], [8.283, 2.296, 2.009], [7.363, 7.076, 2.009], [10.314, 3.192, 2.192], [-3.484, 7.972, 2.192], [2.035, 1.599, 2.192], [1.115, 6.379, 2.192], [6.634, 0.006, 2.192], [5.714, 4.786, 2.192], [4.794, 9.565, 2.192], [2.006, 2.519, 5.512], [1.115, 7.309, 5.513], [6.585, 0.903, 5.471], [5.774, 5.734, 5.56], [4.808, 10.486, 5.505], [10.315, 4.109, 5.499], [-3.521, 8.879, 5.482], [-4.677, 11.145, 6.086], [0.84, 4.804, 6.084], [-0.088, 9.544, 6.085], [5.486, 3.171, 6.093], [4.519, 7.942, 6.069], [10.077, 1.577, 6.097], [9.155, 6.354, 6.104], [1.707, 1.479, 6.712], [0.833, 6.292, 6.741], [-0.113, 11.037, 6.691], [5.479, 4.649, 6.734], [4.509, 9.422, 6.682], [10.03, 3.07, 6.703], [-3.785, 7.851, 6.699], [0.282, 1.76, 7.412], [-0.528, 6.685, 7.516], [4.923, 0.139, 7.454], [4.001, 4.893, 7.31], [3.052, 9.637, 7.318], [8.576, 3.285, 7.349], [7.643, 8.053, 7.379], [2.829, 1.671, 7.851], [1.992, 6.443, 7.85], [7.539, 0.108, 7.734], [6.529, 4.704, 7.973], [5.59, 9.575, 7.867], [-1.752, 3.289, 7.87], [-2.66, 8.136, 7.809], [-0.462, 2.625, 8.565], [-1.409, 7.512, 8.607], [4.071, 0.961, 8.567], [3.276, 5.72, 8.479], [2.331, 10.511, 8.447], [7.795, 3.917, 8.613], [6.87, 8.87, 8.54], [0.5, 3.762, 9.177], [-0.614, 8.747, 9.303], [4.982, 2.091, 9.274], [4.262, 6.833, 9.093], [9.783, 0.444, 9.089], [8.73, 4.984, 9.388], [-5.081, 10.037, 9.158], [3.57, 0.012, 9.775], [2.86, 4.702, 9.661], [1.812, 9.559, 9.656], [7.429, 2.699, 9.635], [6.488, 7.895, 9.774], [-0.884, 1.639, 9.782], [-1.945, 6.436, 9.682], [-3.96, 10.13, 10.317], [1.482, 4.26, 10.357], [0.3, 9.696, 10.243], [6.248, 1.758, 10.231], [5.205, 7.108, 10.374], [10.828, 0.673, 10.287], [-2.913, 5.362, 10.361], [4.414, 7.949, 11.512], [6.443, 0.144, 10.19], [-2.002, 4.101, 10.769], [11.444, -0.74, 10.786], [5.934, 2.208, 12.171], [0.191, 9.129, 12.168], [-3.194, 8.761, 10.639], [5.771, 5.407, 11.287], [11.37, -2.723, 13.214], [0.74, 5.853, 11.348], [11.757, -1.996, 14.221], [4.271, 8.888, 11.275], [-3.707, 6.117, 12.102], [-3.509, 8.127, 11.302], [12.254, -0.712, 11.327], [1.882, 2.801, 11.681], [-4.887, 10.71, 12.048], [9.824, 1.44, 11.902], [-2.358, 3.425, 11.363]], "held_atoms": [0, 1, 2, 3, 4, 5, 6, 7, 8, 9, 10, 11, 12, 13, 14, 15, 16, 17, 18, 19, 20, 21, 22, 23, 24, 25, 26, 27, 28, 29, 30, 31, 32, 33, 34, 35, 36, 37, 38, 39, 40, 41, 42, 43, 44, 45, 46, 47, 48, 49, 50, 51, 52, 53, 54, 55], "kicked_atoms": [113, 128, 134], "direction_of_the_kick": [0, 0, 1], "moves_of_over_0.2_Å_by_the_end_of_the_trial_at_27.9_eV": {"O 57": [-0.16, -0.11, -0.18], "O 65": [0.3, -0.04, 0.18], "O 77": [0.37, -0.22, 0.31], "O 80": [0.06, 0.17, -0.1], "O 82": [0.42, 0.03, 0.38], "O 83": [-0.11, -0.2, 0.1], "O 84": [0.29, 0.12, -0.21], "O 86": [0.1, 0.12, 0.15], "O 89": [0.55, 0.15, -0.46], "Si 91": [0.55, 0.33, -0.27], "Si 94": [-0.51, -0.66, -0.27], "Si 97": [-0.3, -0.47, 0.11], "O 98": [0.92, 0.25, -0.78], "O 100": [-0.16, -0.32, 0.29], "O 101": [-0.79, -1.26, 0.49], "O 102": [0.29, 0.0, -0.04], "O 103": [-0.14, 0.01, 0.31], "O 104": [-0.26, -0.98, 0.65], "O 105": [-0.44, -0.25, -0.4], "O 106": [-0.16, 1.98, 4.1], "O 109": [-0.95, -0.64, -0.71], "O 110": [0.19, 0.64, -0.19], "Si 112": [-0.18, -0.13, 0.1], "Si 113": [0.64, 1.14, 3.6], "Si 116": [-0.54, -0.59, -0.14], "Si 117": [0.35, 0.37, -0.19], "Si 118": [-0.07, 0.09, 0.2], "O 119": [-0.24, -0.17, -0.4], "O 120": [0.02, -0.15, 0.15], "O 121": [-0.05, 0.15, 0.31], "O 122": [0.48, 0.43, -0.18], "Cl 123": [0.1, -0.15, 0.12], "Cl 124": [0.12, -0.33, -0.08], "O 125": [0.19, 0.43, 0.57], "H 127": [-0.32, 0.13, 1.0], "Cl 128": [0.51, -0.69, 5.52], "Cl 129": [0.16, 0.08, 0.67], "H 130": [0.19, -0.22, -0.38], "Cl 131": [0.01, 0.18, 0.24], "H 132": [0.31, 0.26, 0.42], "H 133": [0.3, 0.51, 0.02], "Cl 134": [0.13, 0.63, 5.48], "Cl 135": [0.07, 0.63, -0.11], "Cl 136": [0.17, 0.03, -0.13]}}, "notes_on_the_results": {"doubts": ["A kick of 18.31 eV already tears Cl₂ off the Si, which stays. So the kick that the Si needs doesn't show how strongly it's held."]}, "run_times": ["r²SCAN relaxation in VASP (138 atoms): 1,011 s on 32 vCPUs (AMD EPYC).", "single point in VASP (r²SCAN), 8 runs (132 to 138 atoms): 102 to 1,088 s each on 32 vCPUs (AMD EPYC, Intel Xeon).", "single points of a free atom or molecule in VASP, in several spin states (r²SCAN), 5 runs (2 to 4 atoms): 37 to 73 s each on 16 vCPUs (AMD EPYC, Intel Xeon).", "a leg of a r²SCAN trajectory in VASP, 28 runs (138 atoms): 188 to 5,958 s each on 32 vCPUs (AMD EPYC, Intel Xeon).", "PBEsol relaxation in VASP (138 atoms): 553 s on 32 vCPUs (AMD EPYC).", "a leg of a PBEsol trajectory in VASP, 9 runs (138 atoms): 2,322 to 4,544 s each on 32 vCPUs (AMD EPYC, Intel Xeon).", "single point in VASP (PBEsol), 3 runs (132 atoms): 142 to 180 s each on 32 vCPUs (Intel Xeon).", "single points of a free atom or molecule in VASP, in several spin states (PBEsol), 3 runs (2 to 4 atoms): 23 to 27 s each on 16 vCPUs (AMD EPYC, Intel Xeon).", "RPBE relaxation in VASP (138 atoms): 948 s on 32 vCPUs (AMD EPYC).", "a leg of a RPBE trajectory in VASP, 11 runs (138 atoms): 1,418 to 4,694 s each on 32 vCPUs (AMD EPYC, Intel Xeon).", "single point in VASP (RPBE), 4 runs (132 to 135 atoms): 133 to 616 s each on 32 vCPUs (AMD EPYC, Intel Xeon).", "single points of a free atom or molecule in VASP, in several spin states (RPBE), 4 runs (2 to 4 atoms): 22 to 36 s each on 16 vCPUs (Intel Xeon).", "single points in VASP (r²SCAN, r²SCAN+rVV10, PBEsol, RPBE), 2 runs (135 to 138 atoms): 174 to 536 s each on 32 vCPUs (AMD EPYC, Intel Xeon).", "single points of a free atom or molecule in VASP, in several spin states (r²SCAN, r²SCAN+rVV10, PBEsol, RPBE) (3 atoms): 73 s on 16 vCPUs (AMD EPYC).", "r²SCAN single point in VASP, with Bader's charges by critic2 (138 atoms): 199 s on 32 vCPUs (AMD EPYC).", "single points in VASP (r²SCAN, HSE06), 2 runs (135 to 138 atoms): 1,043 to 1,353 s each on 32 vCPUs (AMD EPYC, Intel Xeon).", "single points of a free atom or molecule in VASP, in several spin states (r²SCAN, HSE06) (3 atoms): 44 s on 16 vCPUs (AMD EPYC)."]}